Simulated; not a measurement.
{"formula": "Sb2O(SO4)(TeO3)", "space_group": "P-1", "property": "refractive index and optical absorption", "method": {"name": "r²SCAN by independent particles, moved to HSE06's gap, without excitons, local fields, phonons or spin–orbit coupling", "program": "dft", "known_error": "In our tests on 54 crystals with direct gaps over 1.2 eV, it missed the refractive index measured below the gap by 3% on average, while Abbe numbers were about a quarter too high, and absorption near the edge was often only half the measured."}, "notes": ["If p, d or f levels of Sb and Te form a band edge, spin–orbit coupling mixes them, which can brighten a weak or forbidden transition, though not one that parity forbids.", "Coordinates of k are in the reciprocal axes of the conventional cell.", "The remaining notes are on the crystal's structure and ground state.", "The gap in r²SCAN is typically 20 to 30% too narrow, by our tests."], "caution": "Some of these results are doubtful; see the notes after them.", "structure": {"cell": {"a": 5.631, "b": 7.328, "c": 9.638, "alpha": 96.9, "beta": 90.74, "gamma": 110.42}, "sites": [["Sb", "2i", 0.1509, 0.1256, 0.1936], ["Sb", "2i", 0.1514, 0.8353, 0.5015], ["Te", "2i", 0.2194, 0.5348, 0.7677], ["S", "2i", 0.3991, 0.7492, 0.1104], ["O", "2i", 0.0555, 0.0337, 0.3819], ["O", "2i", 0.0593, 0.7039, 0.7036], ["O", "2i", 0.1468, 0.3818, 0.5853], ["O", "2i", 0.276, 0.861, 0.2103], ["O", "2i", 0.2671, 0.5385, 0.1165], ["O", "2i", 0.3312, 0.1895, 0.8469], ["O", "2i", 0.3629, 0.7954, 0.9666], ["O", "2i", 0.4685, 0.3117, 0.2973]], "relaxed_in": "r²SCAN", "starting_structure": "a calculated one from the Open Quantum Materials Database"}, "values": {"refractive_index_at_long_wavelengths": 1.95, "electronic_permittivity": 3.81, "refractive_index_at_589_nm": 2.0, "refractive_index_at_589_nm_by_polarisation": {"at 24° from c": 1.97, "at 10° from a": 2.0, "at 36° from b": 2.04}, "birefringence_at_long_wavelengths": 0.057, "birefringence_at_589_nm": 0.066, "abbe_number": 27, "onset_of_direct_absorption_at_1_per_μm_eV": 4.88, "onset_above_band_gap_eV": 0.22, "onset_of_direct_absorption_at_10_per_μm_eV": 4.98, "direct_absorption_at_589_nm_per_μm": 0, "efficiency_of_an_ideal_solar_cell_0.5_μm_thick_by_direct_absorption_percent": 0.0}, "ground_state": {"method": "r²SCAN", "program": "dft", "energy_above_hull_meV_per_atom": 0, "magnetic_order": "none"}, "notes_on_the_results": {"notes": ["Every transition is moved up by 0.76 eV, which makes the least direct gap 4.88 eV, as in HSE06. The band gap in HSE06 is 4.67 eV, and without phonons nothing is absorbed between the two.", "The transition across r²SCAN's least direct gap, at a point near k = (−0.4, 0.14, 0.41), is weak: its Kane energy 2|p|²/m is 0.39 eV, as a mean over polarisations. The first transition at that point whose mean Kane energy is 1 eV or more lies 0.60 eV higher. But absorption is strong just above that gap, so the transition across the least direct gap doesn't describe the edge.", "The polarisations' onsets lie close together: their spread, from where one reaches 1 per μm to where all do, is 0.07 eV.", "Up to 12 eV, the mean ε₂, smoothed by 0.1 eV, has peaks of 5.5 at 7.9 eV and 2.9 at 10.8 eV.", "Spin–orbit coupling, which is left out, narrows the least direct gap by 0.07 eV, and may move the onsets by as much.", "The onsets share the error of HSE06's gap. In our tests on crystals other than halides to which it gave 4 to 6 eV, HSE06 missed 14 measured band gaps by 0.4 eV on average, nearly always too narrow, and 28 edges of absorption by as much, either way."]}, "run_times": {"this_property": ["HSE06 single point with band energies (24 atoms, 18 k-points, bands at 9 k-points): 36 s on 16 vCPUs (AMD EPYC).", "r²SCAN single point with independent-particle optics, 2 runs (24 atoms, 60 k-points): 19 s (1 k-point for the optics, 44 empty bands) and 5.2 min (77 empty bands, k·p interpolation between the k-points) on 16 vCPUs (AMD EPYC).", "Together these used 98 vCPU-minutes."]}}